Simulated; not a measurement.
{"molecule": "VEtCl3", "what": "How trichloro(ethyl)vanadium ionises, takes up an electron and breaks into ions, in the gas", "formula": "C2H5Cl3V", "ligands": {"Et": "ethyl"}, "about": "Each species is calculated as one molecule in vacuum, in its lowest form found. Molecules are chosen to fill series, and some have never been made.", "series": ["The ions of MEtCl3, in the gas", "The ions of VCl3X, in the gas", "The ions of VEt₄₋ₙClₙ, in the gas", "Ions by the loss of Et from MEtCl3, in the gas", "Ions by the loss of X from VCl3X, in the gas", "Ions by the loss of Cl from MEtCl3, in the gas", "Ions by the loss of Cl from VCl3X, in the gas"], "method": {"program": "PySCF 2.15.1, with density fitting. Our own code converges most of its orbitals, by direct minimisation, moves the atoms, and does some of its sums in a faster order.", "structures": "Relaxed in ωB97X-D3(BJ) and def2-TZVP (def2-SVP on C and H past 12 atoms), with core potentials beyond Kr, and with diffuse s and p functions for an anion. Differences of its forces gave the harmonic vibrations. Hirshfeld's charges and spins rest on spherical, spin-restricted Hartree–Fock atoms in their ground configurations, with fractional fillings.", "search": "A neutral's shapes, conformers and spins were searched with the learned potential OrbMol-v2, and then with DFT. Each ion was relaxed in its likely spins, first in def2-SVP, from the neutral's structure, from forms that the potential proposed and, with up to 8 atoms, from stretched and bent ones. It's the lowest form that any start reached, even if its bonds changed. Other isomers weren't searched for, and may lie lower.", "energies": "Differences of single points on those structures, with all electrons and scalar relativity (X2C), in x2c-TZVPPall with diffuse s, p and d functions (on H, x2c-TZVPall with a diffuse s). Each electronic state is the lowest found in ωB97X-D3(BJ), and the other methods start from it. Open shells are unrestricted, and so is a singlet where that was found to lower it. The main method is ωB97M-V, whose VV10 term is added after convergence, and B2GP-PLYP is a double hybrid. Each species has the spin that is lowest in ωB97M-V, unless all three other functionals put another lower. PBE0, and r²SCAN more so, tend to spread a hole or an extra electron too widely, which makes such ions too stable. An anion counts only if it holds its electron, in ωB97M-V and at its own structure, since the energy of one that doesn't depends on the basis.", "CCSD(T)": "On BHandHLYP's determinant of the same state, in x2c-QZVPPall with diffuse s to f functions (on H, x2c-TZVPPall with diffuse s and p). The empty orbitals are cut to the natural ones with fillings over about 10⁻⁴, and MP2 adds the rest. The valence is correlated, with the outer core of groups 1 to 12 and the filled d shell of groups 13 and 14. It isn't extrapolated to a complete basis.", "shared_terms": "Every method's value includes the same spin–orbit shift, from two-component X2C with Boettger's screening, in a split-valence basis, with 30% exact and 70% non-collinear Slater exchange, whose spin part is scaled where a transition metal's spin would otherwise change. In tests that scaling itself lowered a state by up to 0.14 eV (2% of an ionisation energy), and which states had it isn't recorded. The shift can also miss much of a degenerate level's lowering, which matters most in small radicals of heavy metals. Adiabatic values and thresholds are for 0 K, with the same unscaled zero-point energies. Vertical ones have none. An affinity is positive where the anion lies below the neutral.", "neutrals_whose_search_was_refined_in_PBE0-D3(BJ)_in_dft": ["VEtCl3", "VCl3", "C2H5"]}, "checks_against_measurements": ["On 24 measured vertical ionisation energies of transition metals' compounds (d⁰ and d¹⁰ halides and oxides, metallocenes and two carbonyls), ωB97M-V is off by a mean of 0.22 eV (2.3%), which passes the limit of 5% that was set beforehand, as do its trends. It had no case like this one, so this counts as unchecked.", "On 23 measured adiabatic ionisation energies of transition metals' compounds (small oxides, carbonyls, Cp compounds and three monofluorides), ωB97M-V is off by a mean of 0.22 eV (2.9%), which passes the limit of 5% that was set beforehand, as do its trends. It had no case like this one, so this counts as unchecked.", "On 36 measured adiabatic electron affinities of transition metals' compounds (mostly oxides and carbonyls, with only two halides), ωB97M-V is off by a mean of 0.20 eV (9.8%), which passes the limit of 12% that was set beforehand, as do its trends. It had no case like this one, so this counts as unchecked.", "On 14 measured vertical detachment energies (two thirds of them of metal halides' closed-shell anions), ωB97M-V is off by a mean of 0.13 eV (2.7%), but that is too few to judge. It gave no value for 1 more. Its mean signed error is -2.0%, and its largest is 0.22 eV. Its differences between related molecules are 17% off, and 5 of the 5 that are clearly not zero have the right sign. The other methods' mean errors are PBE0-D3(BJ) 11.1% on 14, r²SCAN-D4 15.0% on 14, B2GP-PLYP-D3(BJ) 5.4% on 14, CCSD(T) 1.2% on 14.", "On 16 measured thresholds of dissociative ionisation (of halomethanes, three hydrides and three carbonyls), ωB97M-V is off by a mean of 0.25 eV (2.1%), which passes the limit of 3% that was set beforehand, as do its trends. It had no case like this one, so this counts as unchecked.", "Vertical affinities and the other thresholds have no check of their own."], "check_of_the_search": "120 of these molecules, of up to 25 atoms, were drawn at random and calculated again from other starts, with twice the search. Of 63 main-group ones, 59 kept their ionisation energies and adiabatic affinity within 0.05 eV (about 0.5% of an ionisation energy), and in 1 a value changed by over 0.2 eV or only one search found the ion. Of 57 with a transition metal, 54 kept their ionisation energies and adiabatic affinity within 0.05 eV (about 0.5% of an ionisation energy), and in none a value changed by over 0.2 eV or only one search found the ion.", "check_in_a_second_code": "Psi4 1.11 repeated ωB97M-V's single points for 56 small molecules drawn at random, from its own first guess and with no search for the electronic state. Of 99 adiabatic ionisation energies and affinities, 88 agree within 0.02 eV (about 0.2% of an ionisation energy, or 1% of an affinity), and 9 differ by over 0.1 eV. In 8 of those Psi4's total energies are the higher, as they would be if it stopped in a higher state. The median difference is 0.3 meV. ", "doubts": ["Some of these results are doubtful; see the notes after them."], "ionisation": {"vertical_ionisation_energy": {"eV": {"ωB97M-V": 8.96, "PBE0-D3(BJ)": 8.76, "r²SCAN-D4": 8.27, "B2GP-PLYP-D3(BJ)": 8.05, "CCSD(T)": 8.48}, "agreement": "They agree on its sign, and span 0.91 eV (10% of ωB97M-V's).", "of_which_eV": {"spin–orbit": 0.0}}, "adiabatic_ionisation_energy": {"eV": {"ωB97M-V": 8.72, "PBE0-D3(BJ)": 8.54, "r²SCAN-D4": 8.13, "B2GP-PLYP-D3(BJ)": 7.85, "CCSD(T)": 8.3}, "agreement": "They agree on its sign, and span 0.87 eV (10% of ωB97M-V's).", "of_which_eV": {"zero-point": 0.02, "spin–orbit": 0.0}}, "the_ion's_relaxation_from_the_neutral's_structure_in_ωB97M-V_eV": -0.26, "the_orbital_that_is_emptied_in_ωB97M-V": {"percent_on": {"V 3d": 76, "Cl 3p": 19}, "rms_radius_Å": 1.3, "without_that_electron_it_is_a": "singlet"}}, "attachment": {"vertical_electron_affinity": {"eV": {"ωB97M-V": 2.92, "PBE0-D3(BJ)": 2.74, "r²SCAN-D4": 2.42, "B2GP-PLYP-D3(BJ)": 2.8, "CCSD(T)": 2.69}, "agreement": "They agree on its sign, and span 0.50 eV (17% of ωB97M-V's).", "of_which_eV": {"spin–orbit": 0.0}}, "adiabatic_electron_affinity": {"eV": {"ωB97M-V": 3.45, "PBE0-D3(BJ)": 3.21, "r²SCAN-D4": 2.89, "B2GP-PLYP-D3(BJ)": 3.29, "CCSD(T)": 3.14}, "agreement": "They agree on its sign, and span 0.56 eV (16% of ωB97M-V's).", "of_which_eV": {"zero-point": 0.03, "spin–orbit": 0.0}}, "anion's_vertical_detachment_energy": {"eV": {"ωB97M-V": 3.88, "PBE0-D3(BJ)": 3.64, "r²SCAN-D4": 3.25, "B2GP-PLYP-D3(BJ)": 3.96, "CCSD(T)": 3.64}, "agreement": "They agree on its sign, and span 0.71 eV (18% of ωB97M-V's).", "of_which_eV": {"spin–orbit": 0.0}}, "the_ion's_relaxation_from_the_neutral's_structure_in_ωB97M-V_eV": -0.5, "the_extra_electron's_orbital_in_the_relaxed_anion_in_ωB97M-V": {"percent_on": {"V 3d": 80, "Cl 3p": 16}, "rms_radius_Å": 1.3, "without_that_electron_it_is_a": "doublet"}}, "breaking": {"a_threshold_is": "The least energy that an electron has to bring, for two parts at rest in their lowest forms. An ion can appear later than that, since no barrier or rate of breaking is calculated, and attachment happens only at the molecule's resonances, which aren't calculated either. A negative threshold means that the step gives out energy. To break a bond into neutrals or an ion pair, an electron usually has to excite the molecule first, which can take several eV more than the energy given. Only the breaks that are listed were calculated, and another, such as one within a ligand or the loss of H2 or HX, may need less.", "breaks": [{"parts": [{"species": "VCl3", "name": "vanadium trichloride", "spins": {"VCl3": "triplet"}, "notes": ["Its ions weren't calculated here."]}, {"species": "C2H5", "name": "ethyl radical", "spins": {"C2H5": "doublet", "C2H5⁺": "singlet", "C2H5⁻": "singlet"}, "in_ωB97M-V_eV": {"adiabatic ionisation energy": 7.99, "adiabatic electron affinity": -0.24}}], "thresholds": [{"bond dissociation energy at 0 K": "VEtCl3 → VCl3 + C2H5", "eV": {"ωB97M-V": 1.59, "PBE0-D3(BJ)": 1.63, "r²SCAN-D4": 1.83, "B2GP-PLYP-D3(BJ)": 1.67, "CCSD(T)": 1.9}, "agreement": "They agree on its sign, and span 0.31 eV (19% of ωB97M-V's).", "of_which_eV": {"zero-point": -0.14, "spin–orbit": 0.0}}, {"dissociative ionisation": "e⁻ + VEtCl3 → VCl3 + C2H5⁺ + 2 e⁻", "eV": {"ωB97M-V": 9.58, "PBE0-D3(BJ)": 9.8, "r²SCAN-D4": 10.11, "B2GP-PLYP-D3(BJ)": 9.76, "CCSD(T)": 9.99}, "agreement": "They agree on its sign, and span 0.53 eV (6% of ωB97M-V's).", "of_which_eV": {"zero-point": -0.11, "spin–orbit": 0.0}, "dissociation_energy_of_VEtCl3⁺_into_these_in_ωB97M-V_eV": 0.86}, {"dissociative attachment": "e⁻ + VEtCl3 → VCl3 + C2H5⁻", "eV": {"ωB97M-V": 1.83, "PBE0-D3(BJ)": 2.02, "r²SCAN-D4": 2.26, "B2GP-PLYP-D3(BJ)": 2.01, "CCSD(T)": 2.13}, "agreement": "They agree on its sign, and span 0.43 eV (23% of ωB97M-V's).", "of_which_eV": {"zero-point": -0.18, "spin–orbit": 0.0}, "dissociation_energy_of_VEtCl3⁻_into_these_in_ωB97M-V_eV": 5.28}]}, {"parts": [{"species": "VEtCl2", "name": "dichloro(ethyl)vanadium", "spins": {"VEtCl2": "triplet", "VEtCl2⁺": "doublet", "VEtCl2⁻": "quartet"}, "in_ωB97M-V_eV": {"adiabatic ionisation energy": 8.35, "adiabatic electron affinity, to VEtCl2⁻ (rearranged)": 2.08}, "notes": ["VEtCl2 has 1 further V–C contact at a bonding distance (2.35 Å) and 1 further V–H contact at a bonding distance (1.95 Å).", "VEtCl2⁻ has 1 stretched or broken V–H bond (3.20 Å).", "In the search's def2-SVP, the lowest form with the neutral's bonds is a quartet 0.1 eV higher, which may not be a minimum."]}, {"species": "Cl", "name": "chlorine atom", "spins": {"Cl": "doublet", "Cl⁺": "triplet", "Cl⁻": "singlet"}, "in_ωB97M-V_eV": {"adiabatic ionisation energy": 12.99, "adiabatic electron affinity": 3.59}}], "thresholds": [{"bond dissociation energy at 0 K": "VEtCl3 → VEtCl2 + Cl", "eV": {"ωB97M-V": 3.17, "PBE0-D3(BJ)": 3.33, "r²SCAN-D4": 3.68, "B2GP-PLYP-D3(BJ)": 3.33, "CCSD(T)": 3.48}, "agreement": "They agree on its sign, and span 0.51 eV (16% of ωB97M-V's).", "of_which_eV": {"zero-point": -0.06, "spin–orbit": -0.04}}, {"dissociative ionisation": "e⁻ + VEtCl3 → VEtCl2⁺ + Cl + 2 e⁻", "eV": {"ωB97M-V": 11.52, "PBE0-D3(BJ)": 11.48, "r²SCAN-D4": 11.52, "B2GP-PLYP-D3(BJ)": 11.55, "CCSD(T)": 11.49}, "agreement": "They agree on its sign, and span 0.07 eV (1% of ωB97M-V's).", "of_which_eV": {"zero-point": -0.05, "spin–orbit": -0.04}, "dissociation_energy_of_VEtCl3⁺_into_these_in_ωB97M-V_eV": 2.8}, {"dissociative ionisation": "e⁻ + VEtCl3 → VEtCl2 + Cl⁺ + 2 e⁻", "eV": {"ωB97M-V": 16.15, "PBE0-D3(BJ)": 16.3, "r²SCAN-D4": 16.71, "B2GP-PLYP-D3(BJ)": 16.22, "CCSD(T)": 16.38}, "agreement": "They agree on its sign, and span 0.56 eV (3% of ωB97M-V's).", "of_which_eV": {"zero-point": -0.06, "spin–orbit": -0.01}, "dissociation_energy_of_VEtCl3⁺_into_these_in_ωB97M-V_eV": 7.43}, {"dissociative attachment": "e⁻ + VEtCl3 → VEtCl2⁻ (rearranged) + Cl", "eV": {"ωB97M-V": 1.09, "PBE0-D3(BJ)": 1.35, "r²SCAN-D4": 1.89, "B2GP-PLYP-D3(BJ)": 1.34, "CCSD(T)": 1.55}, "agreement": "They agree on its sign, and span 0.80 eV (73% of ωB97M-V's).", "of_which_eV": {"zero-point": -0.1, "spin–orbit": -0.04}, "dissociation_energy_of_VEtCl3⁻_into_these_in_ωB97M-V_eV": 4.54}, {"dissociative attachment": "e⁻ + VEtCl3 → VEtCl2 + Cl⁻", "eV": {"ωB97M-V": -0.42, "PBE0-D3(BJ)": -0.19, "r²SCAN-D4": 0.11, "B2GP-PLYP-D3(BJ)": -0.18, "CCSD(T)": -0.05}, "agreement": "They disagree on its sign, and span 0.53 eV (126% of ωB97M-V's).", "of_which_eV": {"zero-point": -0.06, "spin–orbit": 0.0}, "dissociation_energy_of_VEtCl3⁻_into_these_in_ωB97M-V_eV": 3.03}, {"ion pair": "e⁻ + VEtCl3 → VEtCl2⁺ + Cl⁻ + e⁻", "eV": {"ωB97M-V": 7.93, "PBE0-D3(BJ)": 7.96, "r²SCAN-D4": 7.95, "B2GP-PLYP-D3(BJ)": 8.04, "CCSD(T)": 7.97}, "agreement": "They agree on its sign, and span 0.11 eV (1% of ωB97M-V's).", "of_which_eV": {"zero-point": -0.05, "spin–orbit": 0.0}}]}], "notes": ["Some or all of the channels that give an ion of VCl3 are missing here, and they may need much less than those given."]}, "structures": [{"species": "VEtCl3", "spin": "doublet", "⟨S²⟩_in_ωB97M-V": 0.77, "in_ωB97X-D3(BJ)": {"parts": [{"part": "V", "count": 1, "Hirshfeld_charge_e": 0.36, "Hirshfeld_spin": 0.98}, {"part": "Et", "count": 1, "distances_Å": {"V–C": 1.968}, "Hirshfeld_charge_e": 0.01, "Hirshfeld_spin": -0.04}, {"part": "Cl", "count": 1, "distances_Å": {"V–Cl": 2.134}, "Hirshfeld_charge_e": -0.11, "Hirshfeld_spin": 0.0}, {"part": "Cl", "count": 2, "distances_Å": {"V–Cl": 2.146}, "Hirshfeld_charge_e": -0.14, "Hirshfeld_spin": 0.03}], "angles_degrees": {"C–V–Cl": [100, 106], "Cl–V–Cl": [111, 116, 117]}, "zero_point_energy_eV": 1.87, "atoms_Å": "V 0.000 0.000 0.000; C 0.717 -0.261 -2.851; C 0.244 -1.053 -1.645; H -0.060 0.421 -3.199; H 0.967 -0.938 -3.675; H 1.609 0.325 -2.620; H -0.685 -1.607 -1.811; H 1.005 -1.747 -1.255; Cl -1.523 1.351 -0.639; Cl -0.574 -1.412 1.510; Cl 1.927 0.842 0.433"}}, {"species": "VEtCl3⁺", "spin": "singlet", "spins_relaxed": ["singlet", "triplet"], "starts_relaxed": {"by the learned potential": 40, "by DFT": 4}, "in_ωB97X-D3(BJ)": {"parts": [{"part": "V", "count": 1, "Hirshfeld_charge_e": 0.47}, {"part": "Et", "count": 1, "distances_Å": {"V–C": 1.949}, "Hirshfeld_charge_e": 0.26}, {"part": "Cl", "count": 3, "distances_Å": {"V–Cl": 2.059}, "Hirshfeld_charge_e": 0.09}], "angles_degrees": {"C–V–Cl": [105, 106], "Cl–V–Cl": [113, 114]}, "zero_point_energy_eV": 1.887, "atoms_Å": "V 0.000 0.000 0.000; C 1.747 2.236 0.498; C 0.462 1.880 -0.224; H 2.604 1.683 0.113; H 1.932 3.301 0.318; H 1.670 2.091 1.575; H 0.503 1.960 -1.318; H -0.441 2.370 0.163; Cl 1.571 -1.057 -0.809; Cl -1.752 -0.250 -1.049; Cl -0.237 -0.274 2.027"}}, {"species": "VEtCl3⁻", "spin": "triplet", "⟨S²⟩_in_ωB97M-V": 2.02, "spins_relaxed": ["singlet", "triplet"], "starts_relaxed": {"by the learned potential": 24, "by DFT": 3}, "in_ωB97X-D3(BJ)": {"parts": [{"part": "V", "count": 1, "Hirshfeld_charge_e": 0.24, "Hirshfeld_spin": 1.87}, {"part": "Et", "count": 1, "distances_Å": {"V–C": 2.036}, "Hirshfeld_charge_e": -0.25, "Hirshfeld_spin": -0.01}, {"part": "Cl", "count": 3, "distances_Å": {"V–Cl": 2.269}, "Hirshfeld_charge_e": -0.33, "Hirshfeld_spin": 0.05}], "angles_degrees": {"C–V–Cl": [106], "Cl–V–Cl": [113]}, "zero_point_energy_eV": 1.837, "atoms_Å": "V 0.000 0.000 0.000; C 0.768 -0.298 -2.858; C 0.318 -1.134 -1.661; H 0.017 0.457 -3.111; H 0.943 -0.904 -3.758; H 1.697 0.234 -2.635; H -0.620 -1.665 -1.873; H 1.070 -1.889 -1.395; Cl -1.628 1.481 -0.550; Cl -0.647 -1.445 1.624; Cl 1.985 0.996 0.462"}}], "notes_on_the_results": {"doubts": ["ωB97M-V is 0.48 eV from CCSD(T) for the vertical ionisation energy (and over 0.35 eV for the adiabatic ionisation energy and 3 thresholds), so the main value is unsure.", "CCSD(T) is unsure, since its triples move it by 0.93 eV for e⁻ + VEtCl3 → VEtCl2⁻ (rearranged) + Cl (and over 0.6 eV for the adiabatic ionisation energy, the vertical ionisation energy and 2 more thresholds).", "In the reference determinant of B2GP-PLYP-D3(BJ), VEtCl3 is a mixture of spins (⟨S²⟩ is 0.95, against 0.75 for a pure doublet), which makes B2GP-PLYP-D3(BJ) less sure.", "In the reference determinant of B2GP-PLYP-D3(BJ), VEtCl2⁺ is a mixture of spins (⟨S²⟩ is 1.01, against 0.75 for a pure doublet), which makes B2GP-PLYP-D3(BJ) less sure.", "In the reference determinant of CCSD(T), VEtCl3 at the anion's structure is a mixture of spins (⟨S²⟩ is 0.94, against 0.75 for a pure doublet), which makes CCSD(T) and B2GP-PLYP-D3(BJ) less sure."]}, "run_times": ["ωB97X-D3(BJ) relaxations of a neutral species, with its vibrations, and its single points in four functionals and with spin–orbit coupling, and its ions at that structure, its Hartree–Fock orbitals and its dipole in small fields, in PySCF (11 atoms): 1,406 s on 8 vCPUs (AMD EPYC).", "CCSD(T) in a quadruple-zeta basis, in PySCF, 6 runs (11 atoms): 483 to 3,529 s each on 32 vCPUs (AMD EPYC, Intel Xeon).", "search over the ions' shapes, conformers and spins, with the learned potential OrbMol-v2, 3 runs (7 to 11 atoms): 37 to 45 s each on 4 vCPUs (AMD EPYC).", "ωB97X-D3(BJ) relaxations of a cation, with its vibrations, and its single points in four functionals and with spin–orbit coupling, in PySCF (11 atoms): 1,009 s on 8 vCPUs (Intel Xeon).", "ωB97X-D3(BJ) relaxations of an anion, with its vibrations, and its single points in four functionals and with spin–orbit coupling, in PySCF (11 atoms): 1,977 s on 8 vCPUs (AMD EPYC).", "ωB97X-D3(BJ) relaxations of a neutral species, with its vibrations, and its single points in four functionals and with spin–orbit coupling, in PySCF (4 atoms): 409 s on 4 vCPUs (Intel Xeon).", "CCSD(T) in a quadruple-zeta basis, in PySCF, 7 runs (4 to 10 atoms): 514 to 3,712 s each on 16 vCPUs (AMD EPYC, Intel Xeon).", "ωB97X-D3(BJ) relaxations of a neutral species, with its vibrations, and its single points in four functionals and with spin–orbit coupling, and its ions at that structure, its Hartree–Fock orbitals and its dipole in small fields, in PySCF, 3 runs (1 to 10 atoms): 20 to 1,874 s each on 4 vCPUs (AMD EPYC).", "CCSD(T) in a quadruple-zeta basis, in PySCF, 6 runs (1 to 7 atoms): 6 to 39 s each on 4 vCPUs (AMD EPYC).", "ωB97X-D3(BJ) relaxations of a cation, with its vibrations, and its single points in four functionals and with spin–orbit coupling, in PySCF, 3 runs (1 to 10 atoms): 14 to 1,701 s each on 4 vCPUs (AMD EPYC).", "ωB97X-D3(BJ) relaxations of an anion, with its vibrations, and its single points in four functionals and with spin–orbit coupling, in PySCF, 3 runs (1 to 10 atoms): 13 to 2,663 s each on 4 vCPUs (AMD EPYC, Intel Xeon).", "search over shapes, conformers and spins, with the learned potential OrbMol-v2 (10 atoms): 28 s on 4 vCPUs (AMD EPYC)."]}